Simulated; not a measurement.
{"formula": "In2Zr2TiS6", "space_group": "C2/m", "property": "orbital make-up of the electronic states", "method": {"name": "r²SCAN, with Löwdin's projections of the states", "program": "our DFT code", "known_error": "In our tests on 61 crystals, our DFT code and VASP agreed within 0.05 eV on a centre and 1 point on a share nine times in ten, but another choice of orbitals often changes a share by 10 to 60% of itself, and typically moves a centre by 0.1 eV, or by 0.3 for an early metal's d and 0.7 for a metal's p."}, "notes": ["Our DFT code projects the states on free atoms' orbitals, made orthogonal by Löwdin's method, and our own script averages over energy, so counts and shares are approximate.", "A shell's centre is the mean energy of the middle 80% of its filled states, over all its element's atoms, and its marks are the means around their 10% and 90% points. Its count includes its share of the bonds, so a formally empty shell has one too.", "Energies are from the Fermi level, and states are counted down to −17 eV. A shell may have gaps between its marks, so its centre is a mean and needn't be a level. Weight in a distant band can pull a mark far out, and the centre too.", "Densities of states are of both spins, and are converged to about 5%, except beside narrow peaks and in dips. Those at the Fermi level are averaged over about 0.1 eV, so beside a steep edge they take in its tail.", "The rest of the states lies in shells that aren't named, such as most elements' outer s, or in no orbital, as between the atoms. Most metals' empty p shells aren't projected on, so their neighbours' counts and shares take in part of that weight.", "These states are calculated without spin–orbit coupling, which would split In 5p.", "The remaining notes are on the crystal's structure and ground state.", "Without a U, r²SCAN can turn an insulating sulfide or selenide with moments into a metal, as r²SCAN did GaV₄S₈ in our tests, though most such metals had no gap in HSE06 either.", "r²SCAN can give a metal moments that are too large, or that the real one lacks, and can choose the wrong order."], "caution": "The crystal's structure or ground state is in some doubt; see the notes after the results.", "values": {"filled_shells": {"In 5s": {"electrons_per_atom": 1.7, "centre_eV": -4.14, "lower_mark_eV": -6.9, "upper_mark_eV": -1.8}, "In 5p": {"electrons_per_atom": 1.0, "centre_eV": null, "lower_mark_eV": null, "upper_mark_eV": -2.9}, "Zr 4d": {"electrons_per_atom": 2.7, "centre_eV": null, "lower_mark_eV": null, "upper_mark_eV": -1.0}, "Ti 3d": {"electrons_per_atom": 2.7, "centre_eV": -2.64, "lower_mark_eV": -7.2, "upper_mark_eV": -0.2}, "S 3p": {"electrons_per_atom": 4.6, "centre_eV": -4.11, "lower_mark_eV": -5.9, "upper_mark_eV": -2.5}}, "states_at_the_fermi_level_per_eV_per_atom": 0.23, "mean_states_per_eV_per_atom_in_ranges_from_the_fermi_level": {"−1.5 to 0 eV": 0.14, "−0.3 to 0 eV": 0.34, "0 to 0.3 eV": 0.32, "0 to 1.5 eV": 0.63}, "shares_at_the_fermi_level_percent": {"Ti 3d": 41, "Zr 4d": 36, "S 3p": 13, "In 5p": 4, "In 5s": 1, "the rest": 5}, "states_at_the_fermi_level_per_eV_per_atom_of_its_element": {"In 5s": 0.017, "In 5p": 0.047, "Zr 4d": 0.47, "Ti 3d": 1.04, "S 3p": 0.056}}, "structure": {"cell": {"a": 6.273, "b": 10.81, "c": 7.855, "beta": 105.7}, "sites": [["In", "4g", 0, 0.1674, 0], ["Zr", "4h", 0, 0.3299, 0.5], ["Ti", "2c", 0, 0, 0.5], ["S", "4i", 0.2568, 0, 0.3065], ["S", "8j", 0.2326, 0.1641, 0.6982]], "relaxed_in": "r²SCAN", "starting_structure": "a calculated one from the Alexandria database"}, "ground_state": {"method": "r²SCAN", "program": "our DFT code", "energy_above_hull_meV_per_atom": 43, "magnetic_order": "antiferromagnetic"}, "notes_on_the_results": {"notes": ["Part of In 5p lies far down, among the s bands, which pull its lower mark down to −14.0 eV, and can pull its centre too, which comes out at −6.53 eV, so neither is given as a value.", "Part of Zr 4d lies far down, among the s bands, which pull its lower mark down to −11.0 eV, and can pull its centre too, which comes out at −4.45 eV, so neither is given as a value.", "Within 1.5 eV of the Fermi level the density of states, per eV and atom and averaged over about 0.1 eV, is highest (0.93) at +0.85 eV. Within 1.5 eV of the Fermi level it is lowest (0.006) at −0.80 eV.", "The remaining notes are on the crystal's structure and ground state.", "A non-collinear magnetic order, of which none was calculated, is likely to be lower."]}, "run_times": {"this_property": ["Our DFT code, r²SCAN single point with density of states (22 atoms, 120 k-points, 693-point k-mesh for the density of states, spin-polarised): 3.6 min on 16 vCPUs (AMD EPYC)."]}}